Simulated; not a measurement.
{"formula": "MgSb2H4F16", "space_group": "P-1", "property": "Mössbauer parameters", "of": {"nucleus": "121Sb"}, "method": {"name": "r²SCAN+rVV10", "program": "dft", "known_error": "In our tests its isomer shifts missed 16 measured ones by 0.5 mm/s on average, and its quadrupole couplings missed 83 measured ones of various elements, three of them Sb's, by 10% in the median."}, "notes": ["The parameters are for atoms at rest. Velocities are for the γ ray of 37.13 keV. The coupling is eQVzz, for the ground level's tabulated quadrupole moment Q of −543 mb (Stone, IAEA, INDC(NDS)-0833, 2021).", "The isomer shift is against InSb, from the density at the nucleus by a straight line that is fitted to the measured shifts of 16 sites. In our tests that line put InSb itself at +0.47 mm/s, and not at zero. How well it ranks similar crystals hasn't been tested.", "Spin–orbit coupling is left out, which can move the gradients at and beside Sb. In our tests it moved some heavy elements' by next to nothing, and Bi's in Bi₂Se₃ by over half.", "The remaining notes are on the crystal's structure and ground state.", "The gap of a halide in r²SCAN+rVV10 is typically 25 to 35% too narrow, by our tests."], "structure": {"cell": {"a": 4.988, "b": 5.87, "c": 8.977, "alpha": 89.82, "beta": 91.4, "gamma": 91.02}, "sites": [["Mg", "1a", 0, 0, 0], ["Sb", "2i", 0.4823, 0.7401, 0.7431], ["H", "2i", 0.021, 0.7471, 0.4598], ["H", "2i", 0.0513, 0.7455, 0.2348], ["F", "2i", 0.0934, 0.2491, 0.6268], ["F", "2i", 0.1291, 0.7598, 0.136], ["F", "2i", 0.1681, 0.7433, 0.6189], ["F", "2i", 0.2128, 0.2305, 0.1194], ["F", "2i", 0.3112, 0.9616, 0.869], ["F", "2i", 0.3313, 0.5169, 0.8645], ["F", "2i", 0.3424, 0.4768, 0.3686], ["F", "2i", 0.368, 0.0181, 0.3636]], "relaxed_in": "r²SCAN+rVV10", "starting_structure": "a guess, made by putting other elements into another crystal's structure, and relaxing or resizing it with learned potentials"}, "values": {"sites": {"Sb": {"isomer_shift_mm_per_s": 10.0, "quadrupole_coupling_mm_per_s": 4.72, "Vzz_1e21_V_per_m2": -10.8, "asymmetry": 0.59, "Vzz_axis": "towards a neighbouring F"}}}, "ground_state": {"method": "r²SCAN+rVV10", "program": "dft", "energy_above_hull_meV_per_atom": 0, "magnetic_order": "none"}, "notes_on_the_results": {"notes": ["By Löwdin's projections, Sb's valence shell holds 0.87 s and 1.45 p electrons, of which the p orbital along the axis of Vzz holds 0.48 electrons, and the two across it 0.48 each on average. These counts move charge from anions to cations, so they compare only between sites with like neighbours, and to about 0.03 electron. In our tests an imbalance of under 0.2 electron followed the gradient poorly. In a few test crystals an s electron was worth about −19 mm/s of shift, and a p electron +1."]}, "run_times": {"this_property": ["r²SCAN+rVV10 single point with electric field gradients (23 atoms, 150 k-points): 16 s on 16 vCPUs (Intel Xeon).", "r²SCAN+rVV10 single point (23 atoms, 150 k-points): 24 s on 16 vCPUs (Intel Xeon).", "Together these used 11 vCPU-minutes."]}}